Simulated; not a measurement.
{"formula": "Na3InCr2Se6", "space_group": "C2/m", "property": "effective masses", "method": {"name": "r²SCAN without spin–orbit coupling or phonons, as the bare bands' conductivity masses, averaged over each edge's carriers at 300 K", "program": "The DFT code and BoltzTraP2 26.3.1", "known_error": "We have no test on magnets, whose masses depend strongly on the functional."}, "notes": ["A carrier's mass is the harmonic mean over directions.", "The distance to the next band is the least at one k-point, among the states within 0.1 eV of the edge.", "A density-of-states mass is that of one band with both spins which would hold as many carriers.", "Spin–orbit coupling on its heavy atoms can change the masses markedly.", "The moments are held in their order, which a real crystal may have lost at 300 K. Another order, even of nearly the same energy, can halve or double a heavy mass.", "Coordinates of k are in the reciprocal axes of the conventional cell.", "The remaining notes are on the crystal's structure and ground state.", "r²SCAN can choose the wrong magnetic order, or give one to a crystal that really has none."], "caution": "The crystal's structure or ground state is in some doubt; see the notes after the results.", "structure": {"cell": {"a": 6.655, "b": 11.53, "c": 7.195, "beta": 108.09}, "sites": [["Na", "2a", 0, 0, 0], ["Na", "4g", 0, 0.3378, 0], ["In", "2d", 0, 0.5, 0.5], ["Cr", "4h", 0, 0.1671, 0.5], ["Se", "4i", 0.2178, 0, 0.7087], ["Se", "8j", 0.2458, 0.324, 0.7084]], "relaxed_in": "r²SCAN", "starting_structure": "a calculated one from the Alexandria database"}, "values": {"electron_mass_mₑ": 1.6, "electron_masses_by_direction_mₑ": {"at 4° from [101]": 0.97, "along b": 2.0, "at 9° from [10−1]": 2.6}, "electron_density_of_states_mass_mₑ": 2.3, "effective_density_of_conduction_states_at_300_K_per_cm3": 8.6e+19, "conduction_bottom_at": "near k = (0.25, 1, 0.33)", "distance_to_the_next_conduction_band_of_its_spin_eV": 0.06, "distance_to_the_conduction_bottom_of_the_other_spin_eV": 0.24, "hole_mass_mₑ": 1.5, "hole_masses_by_direction_mₑ": {"along b": 1.0, "at 6° from a": 1.2, "at 6° from the normal to the ab plane": 4.0}, "hole_density_of_states_mass_mₑ": 1.9, "effective_density_of_valence_states_at_300_K_per_cm3": 6.6e+19, "valence_top_at": "Γ", "distance_to_the_next_valence_band_of_its_spin_eV": 0.0, "distance_to_the_valence_top_of_the_other_spin_eV": 0.08}, "ground_state": {"method": "r²SCAN", "program": "dft", "energy_above_hull_meV_per_atom": 13, "magnetic_order": "ferromagnetic", "kind_of_order_is_decided_in_this_method": false}, "notes_on_the_results": {"notes": ["The remaining notes are on the crystal's structure and ground state.", "The magnetic order is undecided, since the lowest states are too close to rank with confidence.", "The gap depends on the order: in r²SCAN and on the same k-points, another state, with opposed spins and no net moment, has a gap that is 0.16 eV wider.", "Without a U, the gap in r²SCAN of a compound with moments on an open d shell can be several times too narrow."]}, "run_times": {"this_property": ["r²SCAN single point with band energies, 7 runs (12 atoms, 160 k-points, spin-polarised): from 19 s (bands at 64 k-points) to 1.9 min (bands at 254 k-points) on 16 vCPUs, summing to 5.2 min.", "BoltzTraP2, band interpolation and Boltzmann transport (12 atoms, 10 bands, 668 irreducible k-points): 46 s on 4 vCPUs (AMD EPYC).", "Together these used 87 vCPU-minutes."]}}